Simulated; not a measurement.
{"formula": "BaMnSe3", "space_group": "C2/c", "property": "electronic permittivity and Born charges", "method": {"name": "HSE06 perturbation theory, with the ions held, on the structure from r²SCAN+rVV10, in its magnetic order and averaged over that order's domains", "program": "dft", "known_error": "In our tests of HSE06 on 15 magnetic insulators, beside four in which it gave no value or didn't finish, the electronic permittivity was typically 6% from the measured one, and no crystal's mean error was much over 10%, except in two compounds of Eu, whose values were 20 and 51% too high."}, "notes": ["The structure's stability wasn't tested in HSE06.", "The remaining notes are on the crystal's structure and ground state.", "r²SCAN+rVV10 can choose the wrong magnetic order, or give one to a crystal that really has none."], "caution": "Some of these results are doubtful; see the notes after them.", "structure": {"cell": {"a": 6.941, "b": 11.936, "c": 6.115, "beta": 97.02}, "sites": [["Ba", "4e", 0, 0.3297, 0.25], ["Mn", "4a", 0, 0, 0], ["Se", "4e", 0, 0.8345, 0.25], ["Se", "8f", 0.2476, 0.0797, 0.2839]], "relaxed_in": "r²SCAN+rVV10", "starting_structure": "a calculated one from the Alexandria database"}, "values": {"electronic_permittivity": null, "refractive_index": null, "principal_refractive_indices": null, "birefringence": null, "reflectance_below_the_gap": null, "electronic_polarisability_Å3_per_formula_unit": null, "electronic_permittivity_tensor": null, "born_charges_e": null}, "ground_state": {"method": "r²SCAN+rVV10", "program": "dft", "energy_above_hull_meV_per_atom": 26, "magnetic_order": "antiferromagnetic"}, "notes_on_the_results": {"notes": ["The numbers that follow are only as calculated, and are too unsure to count as results. The response to a field didn't converge with the k-points of our usual mesh, and a run on a finer one gave no result. In HSE06 the least direct gap is under our limit of 0.3 eV, below which the response to a field may not be converged.", "Electronic permittivity ε∞, with the ions held: 10.85 along b, and from 10.07 to 23.30 in the plane of a and c, with a mean of 14.74. Well below the gap and above the vibrations, the mean gives a refractive index of 3.839, and the birefringence is 1.653.", "Born charges in e, as means over directions: Ba +3.72, Mn +2.74 (principal values +0.26, +0.84 and +7.12), Se1 −2.44 (principal values −4.66, −2.41 and −0.25), Se2 −2.01 (principal values −3.18, −2.59 and −0.27).", "Where the gap without exact exchange is narrow or closed, as it is here, HSE06's electronic permittivity can be far off.", "The remaining notes are on the crystal's structure and ground state.", "The crystal's relaxation began in space group C2/m with 10 atoms in the primitive cell, and didn't keep that symmetry.", "Calculated moments can open a gap as narrow as this crystal's in one that is really a metal, as r²SCAN's do in TaSe₂, though a real gap may also be wider."]}, "run_times": {"this_property": ["HSE06 single point (20 atoms, 16 k-points, spin-polarised): 47 s on 16 vCPUs (AMD EPYC).", "HSE06 DFPT permittivity and Born charges with their ground state (20 atoms, 16 k-points, spin-polarised): 97 min on 32 vCPUs (Intel Xeon).", "PBEsol+U single point, 12 runs (20 atoms, spin-polarised): from 9 s (12 k-points, light settings) to 42 s (24 k-points) on 4 vCPUs, summing to 5.2 min.", "PBEsol+U single point (20 atoms, 192 k-points, spin-polarised): 39 s on 16 vCPUs (AMD EPYC).", "PBEsol+U search for the lowest filling of the orbitals, 2 runs (20 atoms, 6 k-points, spin-polarised, light settings): 10 to 49 s each on 4 vCPUs.", "PBEsol+U single point with band energies (20 atoms, 192 k-points, bands at 265 k-points, spin-polarised): 1.8 min on 16 vCPUs (AMD EPYC).", "HSE06 DFPT permittivity and Born charges with their ground state, unfinished (20 atoms, 64 k-points, spin-polarised): 19 h on 32 vCPUs (Intel Xeon).", "Together these used 670 vCPU-hours."]}}